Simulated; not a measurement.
{"formula": "Cs4USe4", "space_group": "I-42m", "property": "effective masses", "method": {"name": "r²SCAN+rVV10 without spin–orbit coupling or phonons, as the bare bands' conductivity masses, averaged over each edge's carriers at 300 K", "program": "The DFT code and BoltzTraP2 26.3.1"}, "notes": ["A carrier's mass is the harmonic mean over directions.", "The distance to the next band is the least at one k-point, among the states within 0.1 eV of the edge.", "The masses are averaged over magnetic domains.", "A density-of-states mass is that of one band with both spins which would hold as many carriers.", "The moments are held in their order, which a real crystal may have lost at 300 K. Another order, even of nearly the same energy, can halve or double a heavy mass.", "Values are capped at 50 mₑ. A heavier mass is only rough, and the interpolation's noise can make it far too light.", "In reality an actinide's 5f bands are much changed by spin–orbit coupling and by correlation, which are left out, so the figures for any edge that is made of them are only a rough guide.", "Coordinates of k are in the reciprocal axes of the conventional cell.", "The remaining notes are on the crystal's structure and ground state.", "A partly filled 5f shell has several states in r²SCAN, and a calculation can end in one that is up to 0.1 eV per atom above the lowest, with another gap and another ranking of the magnetic orders.", "The ground state's moments on uranium are the spins alone, without the orbital moments that spin–orbit coupling brings. The real moments on uranium, and their order, may be quite different, or they may vanish.", "r²SCAN puts the filled 5f levels of uranium too high and the empty ones too low, so the real gap may be much wider than r²SCAN's.", "With spin–orbit coupling a gap in r²SCAN+rVV10 is usually too narrow, so it needn't be nearer the real one than the gap without.", "r²SCAN+rVV10 can choose the wrong magnetic order, or give one to a crystal that really has none."], "caution": "Some of these results are doubtful; see the notes after them.", "structure": {"cell": {"a": 7.346, "c": 14.594}, "sites": [["Cs", "8i", 0.1949, 0.1949, 0.3563], ["U", "2a", 0, 0, 0], ["Se", "8i", 0.2077, 0.2077, 0.1098]], "relaxed_in": "r²SCAN+rVV10", "starting_structure": "a calculated one from the Alexandria database"}, "values": {"electron_mass_mₑ": "over 50", "electron_masses_by_direction_mₑ": {"in the ab plane": "over 50", "along c": "over 50"}, "electron_density_of_states_mass_mₑ": 16, "effective_density_of_conduction_states_at_300_K_per_cm3": 1.5e+21, "conduction_bottom_at": "zone-boundary point k = (0.5, 0.5, 0)", "distance_to_the_next_conduction_band_of_its_spin_eV": 0.13, "distance_to_the_conduction_bottom_of_the_other_spin_eV": 0.92, "hole_mass_mₑ": 50, "hole_masses_by_direction_mₑ": {"in the ab plane": 34, "along c": "over 50"}, "hole_density_of_states_mass_mₑ": 16, "effective_density_of_valence_states_at_300_K_per_cm3": 1.6e+21, "valence_top_at": "zone-boundary point k = (0, 0, 1)", "distance_to_the_next_valence_band_of_its_spin_eV": 0.0, "distance_to_the_valence_top_of_the_other_spin_eV": 0.68}, "ground_state": {"method": "r²SCAN+rVV10", "program": "dft", "energy_above_hull_meV_per_atom": 72, "magnetic_order": "ferromagnetic", "kind_of_order_is_decided_in_this_method": false}, "notes_on_the_results": {"notes": ["Electrons, whose edge lies at the zone-boundary point k = (0.5, 0.5, 0): 92 mₑ in the ab plane and 530 along c, with a harmonic mean of 130. Their density-of-states mass, that of one band with both spins which would hold as many carriers as all their valleys do, is 15.5 mₑ. At the edge's own wavevector, the next band of its spin lies 0.19 eV higher. Among the states within 0.1 eV of the edge, that vertical distance falls to about 0.13 eV. The other spin's edge lies about 0.92 eV higher.", "Holes, whose edge lies at the zone-boundary point k = (0, 0, 1): 34.4 mₑ in the ab plane and 500 along c, with a harmonic mean of 49.9. Their density-of-states mass, that of one band with both spins which would hold as many carriers as all their valleys do, is 15.9 mₑ. At the edge's own wavevector, the next band of its spin lies 0.02 eV lower. Among the states within 0.1 eV of the edge, that vertical distance falls to zero. The other spin's edge lies about 0.68 eV lower.", "HSE06 puts the conduction bottom near k = (0.32, 0.32, 0.47), so the electrons' masses may differ from these.", "The gap of these bands, 0.96 eV, is well under HSE06's, 2.91, so their edges may be other states than the real ones, or have other shapes.", "The remaining notes are on the crystal's structure and ground state.", "The magnetic order is undecided, since the lowest states are too close to rank with confidence."], "on_the_method": {"known_error": "We have no test on magnets or on bands as narrow as its electrons' and holes', whose masses depend strongly on the functional, and whose real carriers often hop as small polarons."}}, "run_times": {"this_property": ["r²SCAN+rVV10 single point with band energies, 4 runs (9 atoms, 5×5×5 k-mesh, spin-polarised): from 17 s (bands at 32 k-points) to 60 s (bands at 320 k-points) on 16 vCPUs (AMD EPYC), summing to 2.8 min.", "BoltzTraP2, band interpolation and Boltzmann transport (9 atoms, 5 bands, 47 irreducible k-points): 7 s on 4 vCPUs (Intel Xeon).", "Together these used 45 vCPU-minutes."]}}